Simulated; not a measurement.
{"formula": "Ba4BiTe2Br", "space_group": "I4/mmm", "property": "band gap under pressure", "method": {"name": "r²SCAN+rVV10, from cells of slightly less and more volume with the shape and atoms relaxed, at 0 K", "program": "dft", "known_error": "In our tests of r²SCAN on nine mostly stiff crystals without moments, the gap's dE/d ln V was on average 1.0 eV from the measured one and its dE/dP 7 meV per GPa, though a soft crystal's error per GPa can be many times that."}, "notes": ["The remaining notes are on the crystal's structure and ground state.", "The ground state's two gaps alone don't show whether spin–orbit coupling has inverted the bands.", "Without spin–orbit coupling, the gap in r²SCAN+rVV10 of a compound of Pb, Bi or Po can be far wider than the real one, as it is in PbTe and Bi₂Te₃.", "With spin–orbit coupling a gap in r²SCAN+rVV10 is usually too narrow, unless the bands are inverted, so it needn't be nearer the real one than the gap without."], "caution": "Some of these results are doubtful; see the notes after them.", "values": {"gap_slope_with_pressure_meV_per_GPa": -104, "gap_slope_with_log_volume_eV": 2.99, "least_direct_gap_slope_with_log_volume_eV": 3.05, "hydrostatic_bulk_modulus_GPa": 28.9}, "structure": {"cell": {"a": 6.984, "c": 14.032}, "sites": [["Ba", "4c", 0, 0.5, 0], ["Ba", "4e", 0, 0, 0.2445], ["Bi", "2a", 0, 0, 0], ["Te", "4d", 0, 0.5, 0.25], ["Br", "2b", 0, 0, 0.5]], "relaxed_in": "r²SCAN+rVV10", "starting_structure": "a calculated one from the Alexandria database"}, "ground_state": {"method": "r²SCAN+rVV10", "program": "dft", "energy_above_hull_meV_per_atom": 20, "band_gap_eV": 0.72, "band_gap_with_spin_orbit_eV": 0.32, "magnetic_order": "none"}, "notes_on_the_results": {"notes": ["With 2% less and more volume (steps of 0.02 in ln V), and the shape and atoms relaxed, the pressure changes by +0.61 and −0.55 GPa, which is a bulk modulus of 28.9 GPa. Each 1% of volume changes a by 0.31% and c by 0.38%.", "The r²SCAN+rVV10 gap changes by −60 meV when squeezed and by +60 meV when stretched, so dE/d ln V is 2.99 eV and dE/dP is −103.5 meV per GPa.", "The least direct gap changes by −61 meV when squeezed and by +61 meV when stretched, so its dE/d ln V is 3.05 eV and its dE/dP is −105.5 meV per GPa.", "Spin–orbit coupling more than halves the gap in r²SCAN+rVV10, so these values, which leave it out, may be far off."]}, "run_times": {"this_property": ["r²SCAN+rVV10 relaxation in a fixed cell, 5 runs (8 atoms, 147 k-points): from 4 s to 13 s (both of those: 2 steps) on 16 vCPUs, summing to 32 s.", "r²SCAN+rVV10 single point with band energies, 3 runs (8 atoms, 75 k-points, bands at 32 k-points): 8 s each on 4 vCPUs (AMD EPYC), summing to 24 s.", "Together these used 10 vCPU-minutes."]}}